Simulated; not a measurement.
{"formula": "LaCr4N4", "space_group": "I4/m", "property": "electric field gradients and quadrupole couplings", "method": {"name": "r²SCAN", "program": "dft", "known_error": "In our tests on 74 crystals, none a known magnet or with a U, 83 quadrupole couplings lay typically 10% from the measured ones, but small ones can be far off, and in four salts with nearly degenerate d orbitals Fe's Mössbauer splittings were mostly 1.6 to 3 times too large."}, "notes": ["The gradients are for atoms at rest. Vzz is the tensor's principal value of largest size. A coupling is the size of eQVzz/h, for the isotope's tabulated quadrupole moment Q (Stone, IAEA, INDC(NDS)-0833, 2021).", "The gradients are those of the magnetic state, whose order, uneven filling of the orbitals or slight distortion can give a site a gradient or an asymmetry that the structure's symmetry forbids. Where it makes a site's atoms differ, the largest is given. An NQR line leaves out the hyperfine field of that order, which would split it.", "The remaining notes are on the crystal's structure and ground state.", "r²SCAN can give a metal moments that are too large, or that the real one lacks, and can choose the wrong order.", "r²SCAN puts the magnetic metals Cr, Fe and Co too low in energy beside many of their compounds, so this crystal's energy above the hull may be too high."], "caution": "Some of these results are doubtful; see the notes after them.", "structure": {"cell": {"a": 8.032, "c": 3.122}, "sites": [["La", "2a", 0, 0, 0], ["Cr", "8h", 0.1637, 0.384, 0], ["N", "8h", 0.2636, 0.6094, 0]], "relaxed_in": "r²SCAN", "starting_structure": "a calculated one, made by putting other elements into a structure from the Materials Project or the Crystallography Open Database and relaxing it with the learned potential PET-OMat"}, "values": {"sites": {"La": {"Vzz_1e21_V_per_m2": 6.81, "asymmetry": 0.0, "isotope": "139La", "quadrupole_coupling_size_MHz": 33.9, "highest_NQR_line_MHz": 7.27}, "Cr": {"Vzz_1e21_V_per_m2": -3.12, "asymmetry": 0.2, "isotope": "53Cr", "quadrupole_coupling_size_MHz": 11.3, "highest_NQR_line_MHz": 5.69}, "N": {"Vzz_1e21_V_per_m2": -0.81, "asymmetry": 0.58, "Vzz_axis": "at right angles to c", "isotope": "14N", "quadrupole_coupling_size_MHz": 0.403, "highest_NQR_line_MHz": 0.36}}}, "ground_state": {"method": "r²SCAN", "program": "dft", "energy_above_hull_meV_per_atom": 76, "magnetic_order": "antiferromagnetic"}, "notes_on_the_results": {"notes": ["By Löwdin's projections, N's p orbital along the axis of Vzz holds 1.41 electrons, and the two across it 1.40 each on average. These counts move charge from anions to cations, so they compare only between sites with like neighbours, and to about 0.03 electron. In our tests an imbalance of under 0.2 electron followed the gradient poorly.", "At La and Cr, a coarser mesh of k-points may change the gradient by up to a quarter, or by 0.04 × 10²¹ V/m² where it is small."]}, "run_times": {"this_property": ["r²SCAN single point with electric field gradients, 2 runs (9 atoms, spin-polarised): 98 s (2,187 k-points) and 2.6 min (3,993 k-points) on 16 vCPUs (AMD EPYC).", "r²SCAN single point (9 atoms, 1,029 k-points, spin-polarised): 58 s on 16 vCPUs (AMD EPYC).", "Together these used 84 vCPU-minutes."]}}